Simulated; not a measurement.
{"conductor": "ZrN (rock salt)", "space_group": "Fm-3m (225)", "shape": "a free-standing (111) film with both faces ending in Zr", "atoms_in_the_bare_cut's_repeat": "Zr5N4", "nominal_thickness_nm_at_r²SCAN's_lattice": 1.19, "series": ["The (111) films of ZrN (rock salt) with both faces ending in Zr", "Conductors' bare films of about 1.15 nm in thickness"], "about": "The ballistic conductance counts the channels that are open along the current, with the atoms at rest. It's the most that this perfect periodic structure could pass, with ideal contacts, and isn't a resistivity: a real line conducts far less once it's longer than a mean free path, and roughness can scatter its surface's states most.", "method": "Plane-wave PAW DFT in VASP, in r²SCAN, PBEsol and RPBE, at 450 eV, with the datasets N and Zr_sv, about 15 Å of vacuum and no dipole correction. The structure is r²SCAN's, and in PBEsol and RPBE it's scaled evenly to that method's own bulk volume, without being relaxed again. The self-consistent run, which gives the work function, has a Gaussian smearing of 0.06 eV, and k-points that span 60 Å or more. In its fixed potential we took the bands and their slopes at 956 k-points in r²SCAN, on a mesh that is 3 times as fine near the Fermi level. Our own script then continued each level linearly across its cell of that mesh, found the chemical potential at 300 K, and averaged the number of open channels over the electrons' energies. The bulk's values are calculated likewise, along the same direction. The nominal thickness is that of a layer that holds the conductor's atoms at the bulk's mean volume for an atom. The excess energy is at 0 K, over as much of the bulk crystal as its atoms make, with the rest as Zr metal. That is a lower bound, as the conductor may form a richer compound before it can stand beside that element. 1 fΩ m² is 10⁻¹⁵ Ω m², and one quantum is 77.5 µS.", "structure_found_by": "It's a flat cut through the crystal. It keeps r²SCAN's bulk lattice along its plane, in the shortest repeat. PBEsol relaxed all its atoms, both as cut and from a shaken start with no symmetry. The shaken one ended no lower, to within 5 meV, so r²SCAN then relaxed the other. Longer repeats and other packings weren't searched, so it needn't be the lowest form, and a real film might reconstruct or break up. r²SCAN's relaxation has 0.1 eV of smearing, and k-points that span 40 Å or more. With those it also tried a start with parallel moments and one with mixed signs. The cell is 0.165 eV lower with moments, so it was relaxed again with them, and the other methods start from those. Each method's final run also started from larger moments, whose state is taken, with no further relaxation, if it's over 3 meV lower. Another magnetic order may be lower still.", "tests": "Our sums gave free electrons' exact conductance within 1% in one, two and three dimensions, but they can miscount at a node or a small gap, usually upwards, unless the mesh there is very fine. Several metals' bulk conductances are within about 1% of those that a second code, our DFT code, gave by another method, and CoSi's and CuAl2's within 3%. A finer mesh moved most tested bulks' by at most about 1%. In seven films, of Cu, Ru, Mo, NiAl, MoP, CoSi and NbAs, a cutoff of 600 eV, 5 Å more vacuum, denser k-points or a finer mesh for the bands moved r²SCAN's conductance by at most 1.1%, its excess energy by 0.4% and its work function by 0.03 eV (0.7%). ", "lab_check": "The conductance hasn't been checked against measurements. The work functions missed our check, on 24 clean faces of ten elements, in films of 1.5 nm or more, against Derry, Kern and Worth's recommended values (as arXiv:1902.07811 quotes them). On average r²SCAN's were 0.28 eV (5.9%) off, PBEsol's 0.20 eV (4.2%) and RPBE's 0.41 eV (8.7%), mostly too low, where our mark was 5%. Their changes between faces were 38 to 43% off, against a mark of 35%, though about 89% had the right sign.", "doubts": ["Some of these results are doubtful; see the notes after them."], "results": {"r²SCAN": {"ballistic_conductance_along": {"[10-1]": {"in_quanta_of_2e2_over_h_per_nm_of_width": 8.96, "per_area_of_the_cross_section_per_fOhm_m2": 0.583, "the_bulk's_per_fOhm_m2": 1.13, "over_the_bulk's": 0.517, "quanta_with_the_chemical_potential_shifted_by_eV": {"-0.2": 9.97, "-0.1": 9.39, "+0.1": 8.89, "+0.2": 9.67}, "percent_in_the_up_spin": 36, "conductivity_over_the_bulk's_if_all_states_had_one_lifetime": 0.216}, "[1-21]": {"in_quanta_of_2e2_over_h_per_nm_of_width": 8.69, "per_area_of_the_cross_section_per_fOhm_m2": 0.565, "the_bulk's_per_fOhm_m2": 1.13, "over_the_bulk's": 0.499, "quanta_with_the_chemical_potential_shifted_by_eV": {"-0.2": 9.85, "-0.1": 9.14, "+0.1": 8.57, "+0.2": 9.42}, "percent_in_the_up_spin": 36, "conductivity_over_the_bulk's_if_all_states_had_one_lifetime": 0.216}}, "density_of_states_at_the_chemical_potential_per_eV_and_atom_of_the_conductor": 0.428, "the_bulk's_density_of_states": 0.323, "work_function_eV": 4.15, "excess_energy_eV_per_atom": 0.231, "excess_energy_per_nominal_surface_J_m2": 1.83, "moments_in_the_atoms'_spheres_muB": {"least": -0.06, "most": 0.37, "sum": 0.74}}, "PBEsol": {"lengths_scaled_by": 0.9931, "ballistic_conductance_along": {"[10-1]": {"in_quanta_of_2e2_over_h_per_nm_of_width": 10.1, "per_area_of_the_cross_section_per_fOhm_m2": 0.664, "the_bulk's_per_fOhm_m2": 1.14, "over_the_bulk's": 0.58, "quanta_with_the_chemical_potential_shifted_by_eV": {"-0.2": 12.1, "-0.1": 11.8, "+0.1": 10.2, "+0.2": 10.6}, "percent_in_the_up_spin": 45, "conductivity_over_the_bulk's_if_all_states_had_one_lifetime": 0.208}, "[1-21]": {"in_quanta_of_2e2_over_h_per_nm_of_width": 9.78, "per_area_of_the_cross_section_per_fOhm_m2": 0.641, "the_bulk's_per_fOhm_m2": 1.15, "over_the_bulk's": 0.557, "quanta_with_the_chemical_potential_shifted_by_eV": {"-0.2": 12.0, "-0.1": 11.6, "+0.1": 9.93, "+0.2": 10.4}, "percent_in_the_up_spin": 45, "conductivity_over_the_bulk's_if_all_states_had_one_lifetime": 0.208}}, "density_of_states_at_the_chemical_potential_per_eV_and_atom_of_the_conductor": 0.626, "the_bulk's_density_of_states": 0.324, "work_function_eV": 4.37, "excess_energy_eV_per_atom": 0.243, "excess_energy_per_nominal_surface_J_m2": 1.96, "moments_in_the_atoms'_spheres_muB": {"least": -0.03, "most": 0.3, "sum": 0.58}}, "RPBE": {"lengths_scaled_by": 1.0071, "ballistic_conductance_along": {"[10-1]": {"in_quanta_of_2e2_over_h_per_nm_of_width": 8.8, "per_area_of_the_cross_section_per_fOhm_m2": 0.569, "the_bulk's_per_fOhm_m2": 1.11, "over_the_bulk's": 0.511, "quanta_with_the_chemical_potential_shifted_by_eV": {"-0.2": 10.4, "-0.1": 9.95, "+0.1": 9.36, "+0.2": 10.1}, "percent_in_the_up_spin": 38, "conductivity_over_the_bulk's_if_all_states_had_one_lifetime": 0.203}, "[1-21]": {"in_quanta_of_2e2_over_h_per_nm_of_width": 8.45, "per_area_of_the_cross_section_per_fOhm_m2": 0.546, "the_bulk's_per_fOhm_m2": 1.12, "over_the_bulk's": 0.489, "quanta_with_the_chemical_potential_shifted_by_eV": {"-0.2": 10.3, "-0.1": 9.72, "+0.1": 9.07, "+0.2": 9.85}, "percent_in_the_up_spin": 38, "conductivity_over_the_bulk's_if_all_states_had_one_lifetime": 0.203}}, "density_of_states_at_the_chemical_potential_per_eV_and_atom_of_the_conductor": 0.477, "the_bulk's_density_of_states": 0.344, "work_function_eV": 4.09, "excess_energy_eV_per_atom": 0.211, "excess_energy_per_nominal_surface_J_m2": 1.65, "moments_in_the_atoms'_spheres_muB": {"least": -0.04, "most": 0.33, "sum": 0.66}}, "PBEsol+SOC": {"no_result": "It's magnetic in PBEsol, and we added spin–orbit coupling only where there are no moments."}}, "agreement_on_the_conductance_per_area": {"[10-1]": {"range_across_methods_as_percent_of_their_mean": 16, "it_is": "below the bulk's in every method"}, "[1-21]": {"range_across_methods_as_percent_of_their_mean": 16, "it_is": "below the bulk's in every method"}}, "inside_the_film": {"about": "In r²SCAN. The shares of the conductance along [10-1] weigh each state by its projections on the atoms' spheres, which favour d orbitals.", "layers": 9, "spacings_of_the_top_layers_in_the_bulk_and_here_A": [[1.323, 1.292], [1.323, 1.29], [1.323, 1.346]], "percent_of_the_conductance_by_layer_from_the_top": [["Zr", 23.9], ["N", 2.9], ["Zr", 10.0], ["N", 3.5], ["Zr", 19.4], ["N", 3.5], ["Zr", 10.0], ["N", 2.9], ["Zr", 23.9]]}, "structure_in_r²SCAN": {"repeat_A": [[3.2402, 0.0, 0.0], [1.6201, 2.8061, 0.0]], "currents'_directions": {"[10-1]": [1.0, 0.0, 0.0], "[1-21]": [0.0, -1.0, 0.0]}, "atoms_A": [["Zr", 1.62, 0.935, 7.538], ["N", 3.24, 1.871, 8.829], ["Zr", 0.0, 0.0, 10.12], ["N", 1.62, 0.935, 11.465], ["Zr", 3.24, 1.871, 12.8], ["N", 0.0, 0.0, 14.135], ["Zr", 1.62, 0.935, 15.48], ["N", 3.24, 1.871, 16.771], ["Zr", 0.0, 0.0, 18.062]], "their_moments_muB": [0.38, 0.02, -0.05, 0.0, 0.09, 0.0, -0.05, 0.02, 0.38]}, "notes_on_the_results": {"doubts": ["It has moments in r²SCAN, unlike the bulk in these runs. r²SCAN tends to overestimate a metal's moments, so they may be too large or spurious."]}, "run_times": ["r²SCAN relaxation of a bulk crystal, in VASP, 4 runs (2 atoms): 19 to 87 s each on 16 vCPUs (AMD EPYC, Intel Xeon).", "r²SCAN bands of a bulk crystal, in VASP (2 atoms): 324 s on 16 vCPUs (Intel Xeon).", "PBEsol relaxation of a bulk crystal, in VASP, 4 runs (2 atoms): 14 to 51 s each on 16 vCPUs (AMD EPYC).", "PBEsol bands of a bulk crystal, in VASP (2 atoms): 155 s on 16 vCPUs (AMD EPYC).", "RPBE relaxation of a bulk crystal, in VASP, 4 runs (2 atoms): 8 to 26 s each on 16 vCPUs (AMD EPYC, Intel Xeon).", "RPBE bands of a bulk crystal, in VASP (2 atoms): 183 s on 16 vCPUs (Intel Xeon).", "PBEsol bands with spin–orbit coupling of a bulk crystal, in VASP (2 atoms): 1,030 s on 16 vCPUs (AMD EPYC).", "PBEsol relaxation of a film, in VASP, 2 runs (9 atoms): 104 to 267 s each on 16 vCPUs (Intel Xeon).", "r²SCAN relaxation of a film, in VASP, 2 runs (9 atoms): 388 to 572 s each on 16 vCPUs (AMD EPYC, Intel Xeon).", "r²SCAN single point of a film, in VASP, 3 runs (9 atoms): 395 to 551 s each on 16 vCPUs (AMD EPYC).", "r²SCAN bands of a film, in VASP (9 atoms): 9,733 s on 16 vCPUs (Intel Xeon).", "r²SCAN single point of a bulk crystal, in VASP, 2 runs (2 atoms): 43 to 68 s each on 16 vCPUs (AMD EPYC, Intel Xeon).", "PBEsol bands of a film, in VASP (9 atoms): 1,964 s on 16 vCPUs (AMD EPYC).", "PBEsol single point of a film, in VASP (9 atoms): 197 s on 16 vCPUs (AMD EPYC).", "PBEsol single point of a bulk crystal, in VASP, 2 runs (2 atoms): 20 to 43 s each on 16 vCPUs (AMD EPYC).", "RPBE bands of a film, in VASP (9 atoms): 1,603 s on 16 vCPUs (AMD EPYC).", "RPBE single point of a film, in VASP (9 atoms): 110 s on 16 vCPUs (AMD EPYC).", "RPBE single point of a bulk crystal, in VASP, 2 runs (2 atoms): 32 to 54 s each on 16 vCPUs (AMD EPYC)."]}